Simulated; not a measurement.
{"formula": "ScRh4Sn2", "space_group": "R-3m", "property": "relaxed structure and formation energy", "method": {"name": "r²SCAN", "program": "dft", "known_error": "On alloys and other crystals with few anions or none in our tests, it missed measured formation enthalpies by 0.05 eV per atom and volumes by 1.5% on average. Its competing phases and elements may have used any of our builds. Put on one zero, their energies agreed within 0.13 meV per atom in nine of ten, but about one magnetic run in fifty ended in another state."}, "notes": ["A learned potential took the relaxation's first steps, and DFT finished it. No distortion of lower symmetry was looked for, except any that an order of spins or orbitals brings, so the crystal may be unstable against one.", "The values with spin–orbit coupling rest on a further run, with no atom moved. All the others leave it out.", "The hull is built from a list of measured and predicted phases of these elements, in the same method. Most of those were relaxed by a learned potential and then loosely by DFT, which in a few left the potential's cell as it was.", "In our tests the cohesive energies of 22 transition metals missed by 0.4 eV per atom on average, and a compound carries its elements' errors in proportion.", "The states at the Fermi level are averaged over about 0.1 eV.", "A label such as Rh1 counts that element's sites, in the structure's order.", "The formation energy is relative to hcp Sc (ferromagnetic in r²SCAN, unlike the real metal; the moments lower that metal by about 40 meV per Sc atom), fcc Rh and grey Sn.", "Our list of phases has no other structure of this formula, so none was compared.", "r²SCAN puts grey tin, the reference for Sn, about 0.1 eV per atom too far below white tin, the metal (against the real difference in Mehl et al., arXiv:2010.07168). So a metal's formation energy can be about 0.1 eV too high for each Sn atom, as our fit to measured intermetallics also finds, with a wide scatter. That changes its energy above the hull only where elemental Sn is a competing phase."], "structure": {"cell": {"a": 4.399, "c": 21.653}, "sites": [["Sc", "3a", 0, 0, 0], ["Rh", "6c", 0, 0, 0.1243], ["Rh", "6c", 0, 0, 0.375], ["Sn", "6c", 0, 0, 0.2453]], "relaxed_in": "r²SCAN", "before_relaxation": {"source": "a calculated one from the Alexandria database", "space_group": "R-3m", "cell": {"a": 4.437, "c": 21.835}, "sites": [["Sc", "3a", 0, 0, 0], ["Rh", "6c", 0, 0, 0.1244], ["Rh", "6c", 0, 0, 0.3752], ["Sn", "6c", 0, 0, 0.2455]]}}, "values": {"formation_energy_eV_per_atom": -0.637, "energy_above_hull_meV_per_atom": 61, "cohesive_energy_eV_per_atom": 5.25, "band_gap_eV": 0.0, "states_at_fermi_level_per_eV_per_atom": 0.27, "unenhanced_sommerfeld_coefficient_mJ_per_K2_per_mol_of_atoms": 0.63, "density_g_per_cm3": 9.53, "volume_Å3_per_atom": 17.28, "magnetic_order": "none", "formation_energy_with_spin_orbit_eV_per_atom": -0.632, "band_gap_with_spin_orbit_eV": 0.0, "states_at_fermi_level_with_spin_orbit_per_eV_per_atom": 0.26, "dimensions_of_bonding": 3, "is_polar": false, "nearest_neighbours_Å": {"Rh–Sn": 2.62, "Sc–Rh": 2.69}, "neighbours": {"Sc": "8 Rh (2 at 2.69 and 6 at 2.70 Å) and 6 Sn at 3.18 Å", "Rh1": "4 Sn (1 at 2.62 and 3 at 2.66 Å), 1 Sc at 2.69 Å and 6 Rh (3 at 3.11 and 3 at 3.13 Å)", "Rh2": "3 Sc at 2.70 Å, 4 Sn (3 at 2.73 and 1 at 2.81 Å) and 6 Rh (3 at 3.11 and 3 at 3.12 Å)", "Sn": "8 Rh at 2.62 to 2.81 Å and 3 Sc at 3.18 Å"}, "lowest_mixture_of_other_formulas": [{"formula": "ScRh2Sn", "space_group": "I4/mmm", "share_of_atoms": 0.571, "formation_energy_eV_per_atom": -0.942, "structure_is_from": "OQMD"}, {"formula": "Rh2Sn", "space_group": "Pnma", "share_of_atoms": 0.429, "formation_energy_eV_per_atom": -0.373, "structure_is_from": "the Materials Project"}], "energy_above_that_mixture_meV_per_atom": 61}, "notes_on_the_results": {"notes": ["No lower state came from starting with parallel spins."]}, "run_times": {"relaxation_and_ground_state": ["The learned potential PET-MAD, first guess at the structure, which DFT may not use (7 atoms): 12 s on 4 vCPUs (Intel Xeon).", "r²SCAN single point, 5 runs (7 atoms): from 6 s (256 k-points, light settings) to 22 s (108 k-points, spin-polarised) on 4 vCPUs (Intel Xeon), summing to 61 s.", "r²SCAN relaxation (7 atoms, 338 k-points, 5 steps): 37 s on 4 vCPUs (Intel Xeon).", "r²SCAN relaxation (7 atoms, 864 k-points, 4 steps): 6 s on 16 vCPUs (AMD EPYC).", "r²SCAN single point with band energies (7 atoms, 392 k-points, bands at 180 k-points): 16 s on 4 vCPUs (Intel Xeon).", "r²SCAN single point with density of states (7 atoms, 196 k-points, 1,568-point k-mesh for the density of states): 11 s on 4 vCPUs (Intel Xeon).", "r²SCAN+SOC single point with density of states (7 atoms, 196 k-points, 1,568-point k-mesh for the density of states): 30 s on 16 vCPUs (Intel Xeon).", "Together these used 19 vCPU-minutes."]}}